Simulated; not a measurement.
{"formula": "NaTiO(PO4)", "space_group": "P2_1/c", "property": "refractive index and optical absorption", "method": {"name": "r²SCAN by independent particles, moved to HSE06's gap, without excitons, local fields, phonons or spin–orbit coupling", "program": "dft", "known_error": "In our tests on 54 crystals with direct gaps over 1.2 eV, it missed the refractive index measured below the gap by 3% on average, while Abbe numbers were about a quarter too high, and absorption near the edge was often only half the measured."}, "notes": ["The onsets share the error of HSE06's gap. In our tests on 35 oxides of early transition metals to which it gave over 4 eV, HSE06's gap was always wider than the measured one, mostly an edge of absorption, by 1.0 eV on average.", "Coordinates of k are in the reciprocal axes of the conventional cell.", "The remaining notes are on the crystal's structure and ground state.", "In a wide-gap oxide of Ti, V, Nb, Ta, Mo or W, the gap in r²SCAN is typically 0 to 15% below the measured edge of absorption, by our tests."], "caution": "The crystal's structure or ground state is in some doubt; see the notes after the results.", "values": {"refractive_index_at_long_wavelengths": 1.87, "electronic_permittivity": 3.49, "refractive_index_at_589_nm": 1.91, "refractive_index_at_589_nm_by_polarisation": {"perpendicular to the bc plane": 1.82, "along b": 1.84, "along c": 2.07}, "birefringence_at_long_wavelengths": 0.228, "birefringence_at_589_nm": 0.254, "abbe_number": 27, "onset_of_direct_absorption_at_1_per_μm_eV": 4.97, "onset_above_band_gap_eV": 0.05, "onset_of_direct_absorption_at_10_per_μm_eV": 5.11, "direct_absorption_at_589_nm_per_μm": 0, "efficiency_of_an_ideal_solar_cell_0.5_μm_thick_by_direct_absorption_percent": 0.0}, "structure": {"cell": {"a": 6.609, "b": 8.505, "c": 7.084, "beta": 115.03}, "sites": [["Na", "4e", 0.249, 0.0799, 0.231], ["Ti", "4e", 0.2518, 0.7433, 0.9851], ["P", "4e", 0.2496, 0.0701, 0.7493], ["O", "4e", 0.0647, 0.1776, 0.5969], ["O", "4e", 0.1582, 0.534, 0.3746], ["O", "4e", 0.2513, 0.681, 0.7509], ["O", "4e", 0.3456, 0.532, 0.1265], ["O", "4e", 0.4297, 0.1811, 0.8998]], "relaxed_in": "r²SCAN", "starting_structure": "a calculated one from the Materials Project"}, "ground_state": {"method": "r²SCAN", "program": "dft", "energy_above_hull_meV_per_atom": 0, "magnetic_order": "none"}, "notes_on_the_results": {"notes": ["Every transition is moved up by 1.31 eV, which makes the least direct gap 4.96 eV, as in HSE06. The band gap in HSE06 is 4.92 eV, and without phonons nothing is absorbed between the two.", "The transition across r²SCAN's least direct gap, at a point near k = (0.39, 0.32, −0.04), is weak: its Kane energy 2|p|²/m is 0.06 eV, as a mean over polarisations. The first transition at that point whose mean Kane energy is 1 eV or more lies 0.53 eV higher.", "The polarisations' onsets lie close together: their spread, from where one reaches 1 per μm to where all do, is 0.04 eV.", "Up to 12 eV, the mean ε₂, smoothed, has peaks of 5.6 at 5.8 eV and 2.4 at 8.4 eV.", "The remaining notes are on the crystal's structure and ground state.", "Learned potentials relaxed some other structures of this formula and put them higher, and DFT didn't calculate them, so one may still be lower."]}, "run_times": {"this_property": ["HSE06 single point with band energies (32 atoms, 20 k-points, bands at 12 k-points): 46 s on 16 vCPUs (AMD EPYC).", "r²SCAN single point with independent-particle optics, 2 runs (32 atoms, 48 k-points): 18 s (1 k-point for the optics, 71 empty bands) and 3.3 min (104 empty bands) on 16 vCPUs (AMD EPYC).", "Together these used 70 vCPU-minutes."]}}